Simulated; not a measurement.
{"formula": "CsNp(SO4)2", "space_group": "P2_1/c", "property": "band gap", "method": {"name": "HSE06, without phonons or spin–orbit coupling", "program": "dft", "known_error": "We have no test on such magnets, and in our tests on four magnetic dioxides of actinides HSE06 missed the measured gap by 0.3 eV on average."}, "notes": ["Spin–orbit coupling, which is left out, splits a partly filled f shell, and may change this gap markedly.", "Coordinates of k are in the reciprocal axes of the conventional cell.", "The remaining notes are on the crystal's structure and ground state.", "A partly filled 5f shell has several states in r²SCAN, and a calculation can end in one that is up to 0.1 eV per atom above the lowest, with another gap and another ranking of the magnetic orders.", "The ground state's moments on neptunium are the spins alone, without the orbital moments that spin–orbit coupling brings. The real moments on neptunium, and their order, may be quite different, or they may vanish.", "r²SCAN puts the filled 5f levels of neptunium too high and the empty ones too low, so the real gap may be much wider than r²SCAN's, as it was by 1.5 to 2 eV in our tests of three dioxides.", "r²SCAN can choose the wrong magnetic order, or give one to a crystal that really has none."], "caution": "The crystal's structure or ground state is in some doubt; see the notes after the results.", "structure": {"cell": {"a": 5.434, "b": 14.616, "c": 10.694, "beta": 119.29}, "sites": [["Cs", "4e", 0.1702, 0.2591, 0.4232], ["Np", "4e", 0.4232, 0.0005, 0.7321], ["S", "4e", 0.1511, 0.5792, 0.4089], ["S", "4e", 0.187, 0.5964, 0.9225], ["O", "4e", 0.1017, 0.1354, 0.6532], ["O", "4e", 0.1617, 0.0051, 0.4315], ["O", "4e", 0.1548, 0.0977, 0.1563], ["O", "4e", 0.2014, 0.0186, 0.8911], ["O", "4e", 0.2738, 0.6325, 0.3343], ["O", "4e", 0.2883, 0.6039, 0.5626], ["O", "4e", 0.339, 0.6326, 0.0707], ["O", "4e", 0.3414, 0.6184, 0.8451]], "relaxed_in": "r²SCAN", "starting_structure": "a measured one from the Crystallography Open Database"}, "values": {"band_gap_eV": 4.1, "gap_type": "direct", "valence_top_at": "Γ", "conduction_bottom_at": "Γ", "least_direct_gap_eV": 4.1, "band_gap_with_spin_orbit_eV": null}, "ground_state": {"method": "r²SCAN", "program": "dft", "energy_above_hull_meV_per_atom": 0, "band_gap_eV": 2.08, "band_gap_with_spin_orbit_eV": 1.9, "magnetic_order": "ferromagnetic", "kind_of_order_is_decided_in_this_method": false}, "notes_on_the_results": {"notes": ["Both edges belong to the majority spin.", "The conduction bands are as low at the zone-boundary point k = (0, 0, 0.5), to within 0.01 eV.", "HSE06 with spin–orbit coupling isn't set up here for magnets. The change that the coupling makes in r²SCAN would leave a gap of 3.92 eV, but what it does to this partly filled shell there needn't hold in HSE06.", "The remaining notes are on the crystal's structure and ground state.", "The magnetic order is undecided, since the lowest states are too close to rank with confidence.", "The ground state's band edges weren't searched for again with spin–orbit coupling, so its gap with that may be too wide."]}, "run_times": {"this_property": ["HSE06 single point with band energies, 2 runs (48 atoms, 12 k-points, bands at 7 k-points, spin-polarised): 17 to 20 min each on 32 vCPUs (AMD EPYC).", "PBEsol+U single point, 2 runs (48 atoms, 4 k-points, spin-polarised): 61 s to 1.7 min each on 4 vCPUs (AMD EPYC).", "PBEsol+U search for the lowest filling of the orbitals (48 atoms, 4 k-points, spin-polarised, light settings): 4.4 min on 4 vCPUs (AMD EPYC).", "Together these used 20 vCPU-hours."]}}